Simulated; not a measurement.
{"formula": "Sb2S3", "space_group": "Pnma", "property": "the optical frequencies, with the atoms that move in each", "method": {"name": "lattice dynamics at Γ, starting from the crystal as relaxed in LAK", "program": "VASP 6.6.1", "run_in": "LAK", "as_run": ["VASP calculated the vibrations at Γ from displacements in LAK, for the relaxed crystal."], "in_general": "The harmonic frequencies at the zone centre of the primitive cell are calculated in the ground state's own method and magnetic order, for a metal or an insulator. They leave out the longitudinal shift, anharmonicity and the rest of the zone, so they can't show that a crystal is stable. Against 15 or more crystals' measurements, r²SCAN's and HSE06's highest frequency was typically 2 or 3% off, more if soft. Our DFT code gives the force constants, or VASP the forces on displaced atoms, from which our own scripts take them. The scripts impose the crystal's symmetry and the acoustic sum rule, and find the modes."}, "notes": ["VASP calculated the vibrations at Γ from displacements in LAK, for the relaxed crystal."], "caution": "Some of these results are doubtful; see the notes after them.", "values": {"lowest_optical_vibration_at_Γ_in_cm⁻¹": -7, "highest_vibration_at_Γ_without_the_longitudinal_shift_in_cm⁻¹": 351}, "structure": {"cell": {"a": 11.987, "b": 3.892, "c": 11.942}, "sites": [["Sb", "4c", 0.0387, 0.25, 0.1744], ["Sb", "4c", 0.3609, 0.25, 0.9642], ["S", "4c", 0.0517, 0.25, 0.6132], ["S", "4c", 0.1954, 0.25, 0.3137], ["S", "4c", 0.3752, 0.25, 0.5678]], "relaxed_in": "LAK", "starting_structure": "a measured one from the Crystallography Open Database"}, "notes_on_the_results": {"notes": ["Optical vibrations at Γ in cm⁻¹, each with the element that has the largest share of its kinetic energy: 7i (98% Sb), 7i (99% Sb), 10 (86% Sb), 11 (98% Sb), 26 (68% Sb), 32 (68% Sb), 38 (72% Sb), 44 (82% Sb), 46 (82% Sb), 52 (70% Sb), 55 (85% Sb), 56 (85% Sb), 62 (75% Sb), 65 (79% Sb), 73 (77% Sb), 85 (69% Sb), 94 (66% Sb), 98 (82% Sb), 101 (73% S), 102 (81% S), 103 (82% Sb), 114 (68% S), 118 (74% S), 126 (78% Sb), 126 (72% Sb), 141 (88% S), 142 (82% S), 173 (99% S), 174 (98% S), 184 (94% S), 184 (95% S), 199 (100% S), 199 (100% S), 199 (97% S), 200 (97% S), 218 (90% S), 219 (89% S), 224 (85% S), 224 (85% S), 232 (88% S), 232 (88% S), 233 (75% S), 233 (75% S), 239 (85% S), 242 (84% S), 278 (85% S), 278 (85% S), 298 (81% S), 310 (79% S), 314 (83% S), 314 (87% S), 321 (89% S), 321 (82% S), 321 (87% S), 323 (84% S), 344 (79% S), 351 (79% S). In a polar crystal these are the transverse frequencies.", "The lowest frequency is too near zero to tell whether the crystal would distort, since for such a vibration a real one under 20 cm⁻¹ can't be told from an imaginary one.", "By site, the lowest vibration's kinetic energy is 96% Sb2.", "With an imaginary vibration, no element's frequency in step with its copies is given, nor the root mean square of all."], "on_the_method": {"caveats": ["The lowest frequency is too near zero to tell whether the crystal would distort, since for such a vibration a real one under 20 cm⁻¹ can't be told from an imaginary one."]}}, "run_times": {"this_calculation": ["VASP, LAK forces in one displaced cell for Γ phonons, 20 runs (20 atoms, 32 k-points): 4.8 to 12 min each on 16 vCPUs, summing to 2.3 h."]}}